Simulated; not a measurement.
{"formula": "NiIr2Ge3", "space_group": "R-3c", "property": "plasma frequency and Fermi velocity", "method": {"name": "r²SCAN", "program": "The DFT code and BoltzTraP2 26.3.1", "known_error": "In our tests on 28 metals, its plasma frequencies missed the measured ones by 13% in the median and were mostly too high, most of all in the magnets Fe and FeSn, at 1.7 and 2.6 times the measured."}, "notes": ["BoltzTraP2 interpolated the bands from 2255 irreducible k-points. The sums over the Fermi surface are at 300 K, without spin–orbit coupling. The plasma frequency is Drude's, unscreened. All electrons are taken to have one mean free path λ, which isn't calculated. Correlations that make electrons heavier are left out."], "structure": {"cell": {"a": 6.395, "c": 15.816}, "sites": [["Ni", "6b", 0, 0, 0], ["Ir", "12c", 0, 0, 0.1634], ["Ge", "18e", 0.3375, 0, 0.25]], "relaxed_in": "r²SCAN", "starting_structure": "a calculated one from the Alexandria database"}, "values": {"plasma_frequency_eV": 5.35, "rms_fermi_velocity_1e5_m_per_s": 6.86, "resistivity_times_mean_free_path_1e-16_ohm_m2": 12.4, "lowest_plasma_frequency_eV": 4.44, "highest_plasma_frequency_eV": 5.75, "resistivity_times_mean_free_path_along_best_axis_1e-16_ohm_m2": 11.0, "resistivity_times_mean_free_path_along_worst_axis_1e-16_ohm_m2": 16.6}, "ground_state": {"method": "r²SCAN", "program": "dft", "energy_above_hull_meV_per_atom": 45, "magnetic_order": "none"}, "notes_on_the_results": {"notes": ["The plasma frequency is 5.75 eV in the ab plane and 4.44 along c, with a root mean square of 5.35. On their own k-mesh, these sums have 0.36 states per eV and atom at the Fermi level.", "The resistivity times λ is 11.0 × 10⁻¹⁶ Ω m² in the ab plane and 16.6 along c, with a harmonic mean of 12.4."]}, "run_times": {"this_property": ["r²SCAN single point with band energies (12 atoms, 6×6×6 k-mesh, bands at 49 k-points): 17 s on 4 vCPUs (AMD EPYC).", "r²SCAN single point with band energies, 9 runs (12 atoms, 6×6×6 k-mesh): from 11 s (bands at 146 k-points) to 30 s (bands at 1,127 k-points) on 16 vCPUs (AMD EPYC), summing to 3.0 min.", "BoltzTraP2, band interpolation and Boltzmann transport, 5 runs (12 atoms, 5 bands): from 6 s (49 irreducible k-points) to 38 s (2,255 irreducible k-points) on 4 vCPUs (AMD EPYC), summing to 67 s.", "Together these used 54 vCPU-minutes."]}}